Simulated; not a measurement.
{"formula": "MnFeRhAl", "space_group": "P-4m2", "property": "magnetic ground state among collinear orders", "method": {"name": "r²SCAN", "program": "dft", "known_error": "On metals of V to Ni other than oxides and halides in our tests, it told rightly whether a magnet has a net moment or is an antiferromagnet in 82 of 96, made strong magnets' net moments 14% too large on average, and gave moments to 13 of 22 that have no magnetic order. Its competing phases and elements may have used any of our builds. Put on one zero, their energies agreed within 0.13 meV per atom in nine of ten, but about one magnetic run in fifty ended in another state."}, "notes": ["The moments are spins alone, and a site's is that within a sphere whose radius is about 0.4 of its atom's shortest bond.", "A label such as Mn2 counts that element's sites, in the structure's order.", "Moments that are too large can reverse the polarisation's sign, as they do in iron.", "r²SCAN puts the magnetic metals Cr, Fe and Co too low in energy beside many of their compounds, so one that has been made can seem unstable, most of all where that element is among its competing phases.", "In our tests r²SCAN made most magnetic metals' net moments too large, a few by over half. A weak moment can be several times too large, and even a large one may not be real."], "caution": "Some of these results are doubtful; see the notes after them.", "values": {"magnetic_order": "ferrimagnetic", "kind_of_order_is_decided_in_this_method": false, "net_moment_μB_per_formula_unit": 2.08, "magnetisation_T": 0.46, "site_moments_μB": {"Mn2": 3.52, "Mn1": -3.7, "Fe": 2.35, "Rh": 0.06, "Al1": -0.03, "Al2": -0.11}, "spin_polarisation_at_fermi_level_percent": -60, "list_of_orders_from_another_structure_or_filling": [{"order": "spins opposed in 1/4 of the Fe–Mn pairs at 2.58 Å, half of the Fe–Fe pairs at 4.22 Å and 3/4 of the Fe–Mn pairs at 4.94 Å", "energy_meV_per_magnetic_atom": -119}, {"order": "spins opposed in 1/4 of the Fe–Mn pairs at 2.58 Å, half of the Fe–Fe pairs at 4.22 Å and 7/12 of the Fe–Mn pairs at 4.94 Å", "energy_meV_per_magnetic_atom": -99}, {"order": "spins opposed in 3/4 of the Fe–Mn pairs at 2.58 Å, half of the Fe–Fe pairs at 4.22 Å and 1/4 of the Fe–Mn pairs at 4.94 Å", "energy_meV_per_magnetic_atom": -91}, {"order": "the ground state's order (spins opposed in half of the Fe–Mn pairs at 2.58 Å, none of the Fe–Fe pairs at 4.22 Å and half of the Fe–Mn pairs at 4.94 Å)", "energy_meV_per_magnetic_atom": -81}, {"order": "Fe opposed to Mn (spins opposed in all of the Fe–Mn pairs at 2.58 Å, none of the Fe–Fe pairs at 4.22 Å and all of the Fe–Mn pairs at 4.94 Å)", "energy_meV_per_magnetic_atom": -10.9}, {"order": "parallel spins", "energy_meV_per_magnetic_atom": 0}]}, "structure": {"cell": {"a": 4.021, "c": 6.525}, "sites": [["Mn", "1a", 0, 0, 0], ["Mn", "1c", 0.5, 0.5, 0.5], ["Fe", "2g", 0, 0.5, 0.2436], ["Rh", "2g", 0, 0.5, 0.7465], ["Al", "1b", 0.5, 0.5, 0], ["Al", "1d", 0, 0, 0.5]], "relaxed_in": "r²SCAN", "starting_structure": "a calculated one from the Open Quantum Materials Database"}, "ground_state": {"method": "r²SCAN", "program": "dft", "energy_above_hull_meV_per_atom": 159}, "notes_on_the_results": {"notes": ["By their coarse meshes of k-points, the list's energies can be several meV off.", "The runs in the list of orders had another structure, spin state or filling of the orbitals than the ground state, so their energies don't measure the coupling of its spins.", "The polarisation is averaged over about 0.1 eV, and is negative since it favours the minority spin.", "The crystal's structure is within 0.1 Å of space group I-4m2.", "The crystal's relaxation began in space group F-43m with 4 atoms in the primitive cell, and didn't keep that symmetry.", "The magnetic order is undecided, since the lowest states are too close to rank with confidence. One of them has opposed spins and no net moment, and the values are for another. Spins are opposed in all of the Fe–Mn1 pairs at 2.56 Å and in none of the Fe–Mn2 pairs at 2.62 Å.", "This is the lowest state found from 12 collinear starts. The list's distances and energies, per Mn or Fe atom, are from rougher runs with fewer k-points, on the structure to which parallel spins first relaxed. With the two compared states relaxed and with the full k-points, this state lies 58 meV per Mn or Fe atom below parallel spins. The order that is lowest in the list ends 1.0 meV per Mn or Fe atom above this one. The list leaves out further states, from −89 up.", "Parallel spins gain 79 meV per Mn or Fe atom by a distortion that changes the crystal's symmetry, to which an opposed order led, and the comparison allows for that."]}}